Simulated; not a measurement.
{"formula": "Cr3FeRh4", "space_group": "I4/mmm", "property": "Bader charges", "method": {"name": "r²SCAN, with Bader's analysis of the density", "program": "our DFT code", "known_error": "In our tests on over 100 crystals, our DFT code's and VASP's mean charges of an element differed by 0.01 e in the median, and by about 0.3 e at most, in perchlorates, where our DFT code's match a calculation with all the electrons."}, "notes": ["Sites are numbered by element in the order of the structure's list, and are given only where an element's atoms differ by 0.05 e or more.", "A Bader charge is not an oxidation state: in a salt it's usually smaller, and in an alloy it also counts how the atoms share the space.", "Our own script averages the atoms' charges, and gives any maximum of the density on a bond between two like atoms of a non-metal or metalloid to those atoms.", "Electrons between the atoms, as in an electride, count as an atom's unless the density has a maximum there.", "The remaining notes are on the crystal's structure and ground state.", "r²SCAN puts the magnetic metals Cr, Fe and Co too low in energy beside many of their compounds, so one that has been made can seem unstable, most of all where that element is among its competing phases.", "r²SCAN can give a metal moments that are too large, or that the real one lacks, and can choose the wrong order.", "r²SCAN's large moments on Cr made several metals' volumes over 5% too large in our tests."], "values": {"mean_charges_e": {"Cr": 0.84, "Fe": 0.5, "Rh": -0.76}, "charges_of_unlike_sites_e": {"Cr1": 0.89, "Cr2": 0.82}, "mean_basin_volumes_Å3": {"Cr": 10.3, "Fe": 10.7, "Rh": 16.4}}, "structure": {"cell": {"a": 3.842, "c": 14.54}, "sites": [["Cr", "2a", 0, 0, 0], ["Cr", "4e", 0, 0, 0.2519], ["Fe", "2b", 0, 0, 0.5], ["Rh", "8g", 0, 0.5, 0.1231]], "relaxed_in": "r²SCAN", "starting_structure": "a calculated one from the Alexandria database"}, "ground_state": {"method": "r²SCAN", "program": "our DFT code", "energy_above_hull_meV_per_atom": 7, "magnetic_order": "antiferromagnetic"}, "run_times": {"this_property": ["Our DFT code, r²SCAN single point with Bader charges (16 atoms, 392 k-points, spin-polarised): 34 s on 16 vCPUs (AMD EPYC)."]}}